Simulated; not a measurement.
{"material": "amorphous B₀.₅Ti₀.₅O₁.₀₇N₀.₄₆ on SiGe₃", "family": "amorphous insulators on silicon, germanium and other cubic channels", "design": {"channel": "SiGe3", "host": "B", "guest": "Ti", "share": 0.5, "nitrogen": 0.3}, "what": "one periodic stack of amorphous B₀.₅Ti₀.₅O₁.₀₇N₀.₄₆ and SiGe₃(001), with two interfaces", "formula": "Ti29B29Ge64N31O71Si24", "method": "A stack is periodic, with two abrupt interfaces on SiGe₃(001), and has no native oxide, interlayer, hydrogen or fixed charge. The insulator has just enough extra anions to take the electrons of the faces' cut bonds. The channel is an unstrained, ordered cell of eight atoms, and not a random alloy. The insulator was melted and quenched between the faces by the learned potential PET-MAD, with every mass set to 25 u, under restraints that keep the channel whole, its back bonds free of anions, the anions apart and the film unpolarised. Then r²SCAN relaxed it for up to about eight steps at one k-point, with the channel's inner planes held, and lined up the two sides by the potentials at their atoms. The insulator's edges are medians over 6 cells of the glass alone, which PET-MAD quenched and r²SCAN relaxed. They are from PBE0 with 1/ε∞ of exact exchange, in one snapshot of PET-MAD's zero-point and 300 K vibrations. The channel's edges are HSE06's at r²SCAN's lattice, with the valence edge raised as spin–orbit coupling raises r²SCAN's. The code is our DFT code, but for the channel's lattice and spin–orbit shift and the glass's ε∞, which are VASP's.", "check_against_measurements": {"summary": "This method failed its check, against internal photoemission from one group on 12 channels and photoemission from seven groups on silicon. Between channels, a change in the insulator's conduction edge over the channel's valence edge was 0.68 eV off (root mean square), where 0.5 was allowed and predicting no change gives 0.70. A change of insulator was 0.69 eV off for electrons, against 0.64, and 0.87 for holes, against 0.92. Without silica, both were about twice as far off as predicting no change. Against internal photoemission, the conduction edges of insulators other than silica lay 0.5 eV too low on silicon, on average, and 0.5 eV too high on germanium. Barriers for holes were 0.7 eV too high on average, and Al₂O₃'s and HfO₂'s on silicon 0.9 to 2.3 eV too high. Nine of the alloy channels weren't compared, SiGe among them. The channel's gap, which the barrier for electrons subtracts, is unchecked, as are the density, the permittivity and the bonds.", "properties": {}}, "caveats": ["The potential feels no long-range field, and it sets where the ions near the interface end up, and so the interface's dipole. Melting eight pairs again in r²SCAN moved their mean barriers by up to 0.7 eV, and the standard errors leave that out.", "A stack has a gap if r²SCAN gives it over 0.3 eV at its one k-point. The others are averaged in, and the mean is unsound if they are the majority.", "By our own rule, a cell is partly crystallised if its cations' strongest Bragg peak is over half a perfect crystal's. Glassy ones have 0.15 to 0.4 of it, and some lie between.", "The hybrid's gaps of these glasses can miss those of real films by about 2 eV either way. Silica's is 9.9 eV against a measured 8.9 (Afanas'ev and Stesmans, 2000)."], "this_stack": {"electron_barrier_ev": 0.759, "hole_barrier_ev": 2.494, "r2scan_gap_at_one_k_point_ev": 0.622}, "mean_of_all_stacks": {"electron_barrier_ev": 1.138, "hole_barrier_ev": 2.112, "percent_with_a_gap": 60.0}, "partly_crystallised": false, "strongest_bragg_peak_of_the_cations": 0.144, "mean_atom_of_the_channel_faces": {"bonds_to_insulator_anions": 2.0, "bonds_to_insulator_cations": 0.125, "bonds_along_the_face": 0.0, "share_with_under_four_bonds": 0.0}, "largest_force_left_ev_angstrom": 0.089, "quench_ps": 14.4, "structure_from_learned_potential": {"lattice_angstrom": [[11.229, 0.0, 0.0], [0.0, 11.229, 0.0], [0.0, 0.0, 31.852]], "sites_fractional": [["Ge", 0.9744, 0.9574, 0.449], ["Ge", 0.2676, 0.281, 0.4416], ["Ge", 0.0315, 0.5185, 0.4361], ["Ge", 0.2297, 0.7389, 0.4323], ["Ge", 0.4989, 0.0277, 0.4515], ["Ge", 0.7581, 0.2608, 0.439], ["Ge", 0.4866, 0.4818, 0.4514], ["Ge", 0.7493, 0.7747, 0.4287], ["Ge", 0.3625, 0.1213, 0.3997], ["Ge", 0.3891, 0.6235, 0.3997], ["Ge", 0.8757, 0.1111, 0.4011], ["Ge", 0.8698, 0.6201, 0.3948], ["Si", 0.1338, 0.3787, 0.3925], ["Si", 0.1093, 0.8752, 0.3938], ["Si", 0.6156, 0.3753, 0.3986], ["Si", 0.6187, 0.9065, 0.3962], ["Si", 0.2416, 0.9973, 0.3541], ["Si", 0.258, 0.5045, 0.353], ["Si", 0.7516, 0.006, 0.3522], ["Si", 0.7425, 0.4937, 0.3539], ["Ge", 0.0004, 0.2471, 0.3551], ["Ge", 0.995, 0.7457, 0.3509], ["Ge", 0.4966, 0.2458, 0.3548], ["Ge", 0.5047, 0.7599, 0.3551], ["Ge", 0.1264, 0.1236, 0.3085], ["Ge", 0.3736, 0.3764, 0.3085], ["Ge", 0.1264, 0.6236, 0.3085], ["Ge", 0.3736, 0.8764, 0.3085], ["Ge", 0.6264, 0.1236, 0.3085], ["Ge", 0.8736, 0.3764, 0.3085], ["Ge", 0.6264, 0.6236, 0.3085], ["Ge", 0.8736, 0.8764, 0.3085], ["Ge", 0.0014, 0.9986, 0.2634], ["Ge", 0.2486, 0.2514, 0.2634], ["Ge", 0.0014, 0.4986, 0.2634], ["Ge", 0.2486, 0.7514, 0.2634], ["Ge", 0.5014, 0.9986, 0.2634], ["Ge", 0.7486, 0.2514, 0.2634], ["Ge", 0.5014, 0.4986, 0.2634], ["Ge", 0.7486, 0.7514, 0.2634], ["Ge", 0.3736, 0.1236, 0.2194], ["Ge", 0.3736, 0.6236, 0.2194], ["Ge", 0.8736, 0.1236, 0.2194], ["Ge", 0.8736, 0.6236, 0.2194], ["Si", 0.1264, 0.3764, 0.2194], ["Si", 0.1264, 0.8764, 0.2194], ["Si", 0.6264, 0.3764, 0.2194], ["Si", 0.6264, 0.8764, 0.2194], ["Si", 0.2486, 0.9986, 0.1763], ["Si", 0.2486, 0.4986, 0.1763], ["Si", 0.7486, 0.9986, 0.1763], ["Si", 0.7486, 0.4986, 0.1763], ["Ge", 0.0014, 0.2514, 0.1763], ["Ge", 0.0014, 0.7514, 0.1763], ["Ge", 0.5014, 0.2514, 0.1763], ["Ge", 0.5014, 0.7514, 0.1763], ["Ge", 0.1264, 0.1236, 0.1322], ["Ge", 0.3736, 0.3764, 0.1322], ["Ge", 0.1264, 0.6236, 0.1322], ["Ge", 0.3736, 0.8764, 0.1322], ["Ge", 0.6264, 0.1236, 0.1322], ["Ge", 0.8736, 0.3764, 0.1322], ["Ge", 0.6264, 0.6236, 0.1322], ["Ge", 0.8736, 0.8764, 0.1322], ["Ge", 0.01, 0.9884, 0.0858], ["Ge", 0.2529, 0.2486, 0.0848], ["Ge", 0.0051, 0.4996, 0.0858], ["Ge", 0.2592, 0.7422, 0.0874], ["Ge", 0.4938, 0.0018, 0.0869], ["Ge", 0.7627, 0.2399, 0.0888], ["Ge", 0.5021, 0.4962, 0.0873], ["Ge", 0.7531, 0.7527, 0.0859], ["Ge", 0.3669, 0.1154, 0.037], ["Ge", 0.3741, 0.613, 0.04], ["Ge", 0.8802, 0.1076, 0.0421], ["Ge", 0.883, 0.6279, 0.0406], ["Si", 0.1382, 0.3818, 0.042], ["Si", 0.1452, 0.8674, 0.0435], ["Si", 0.6404, 0.3722, 0.051], ["Si", 0.6231, 0.882, 0.0458], ["Si", 0.2671, 0.9625, 0.9912], ["Si", 0.2386, 0.5121, 0.9916], ["Si", 0.7189, 0.0215, 0.0014], ["Si", 0.7338, 0.5107, 0.007], ["Ge", 0.0051, 0.252, 0.0055], ["Ge", 0.0442, 0.7289, 0.9973], ["Ge", 0.5302, 0.2381, 0.0083], ["Ge", 0.5077, 0.7487, 0.0012], ["B", 0.4066, 0.423, 0.8174], ["B", 0.7498, 0.7816, 0.7179], ["Ti", 0.2124, 0.3298, 0.7414], ["O", 0.2844, 0.6023, 0.5296], ["B", 0.207, 0.0269, 0.7966], ["N", 0.8039, 0.6385, 0.5008], ["N", 0.7676, 0.6869, 0.8115], ["O", 0.9978, 0.4207, 0.8211], ["O", 0.325, 0.9066, 0.7045], ["B", 0.5975, 0.0145, 0.7009], ["O", 0.8097, 0.3304, 0.5966], ["O", 0.3261, 0.223, 0.9213], ["Ti", 0.9545, 0.5745, 0.5288], ["O", 0.9209, 0.9113, 0.6343], ["B", 0.5064, 0.6013, 0.6829], ["O", 0.2186, 0.7153, 0.8091], ["N", 0.5566, 0.2441, 0.6246], ["O", 0.1866, 0.7713, 0.5591], ["B", 0.8063, 0.0357, 0.8688], ["B", 0.8636, 0.4031, 0.9539], ["N", 0.1868, 0.9882, 0.9451], ["Ti", 0.4473, 0.3553, 0.5844], ["B", 0.5659, 0.4435, 0.5331], ["O", 0.1625, 0.054, 0.7564], ["O", 0.3713, 0.8703, 0.974], ["Ti", 0.0056, 0.1187, 0.7457], ["O", 0.0223, 0.839, 0.956], ["O", 0.7117, 0.2372, 0.4918], ["Ti", 0.1869, 0.8955, 0.5204], ["B", 0.8766, 0.747, 0.496], ["N", 0.9392, 0.3785, 0.9189], ["O", 0.9963, 0.8106, 0.8373], ["B", 0.427, 0.9888, 0.537], ["O", 0.8762, 0.3633, 0.4529], ["O", 0.5393, 0.5051, 0.699], ["O", 0.1968, 0.2734, 0.7962], ["Ti", 0.8435, 0.0329, 0.6641], ["O", 0.7341, 0.7124, 0.9023], ["Ti", 0.7042, 0.2169, 0.7409], ["Ti", 0.2116, 0.6119, 0.9128], ["N", 0.8579, 0.8437, 0.4662], ["Ti", 0.2613, 0.6273, 0.7662], ["B", 0.8482, 0.6583, 0.7777], ["O", 0.4182, 0.7269, 0.756], ["O", 0.8635, 0.5131, 0.5698], ["Ti", 0.158, 0.8324, 0.8467], ["O", 0.5633, 0.9374, 0.668], ["Ti", 0.4687, 0.834, 0.7079], ["O", 0.3381, 0.3992, 0.8518], ["N", 0.7662, 0.4862, 0.9547], ["Ti", 0.5591, 0.4226, 0.7555], ["O", 0.9864, 0.2201, 0.4912], ["O", 0.9811, 0.7397, 0.5188], ["Ti", 0.6423, 0.5283, 0.8361], ["B", 0.031, 0.2901, 0.9176], ["O", 0.5289, 0.4023, 0.8186], ["Ti", 0.6487, 0.6004, 0.9335], ["O", 0.835, 0.7078, 0.7364], ["B", 0.6488, 0.2017, 0.8847], ["N", 0.7439, 0.14, 0.8784], ["Ti", 0.4442, 0.2598, 0.6732], ["B", 0.8933, 0.4174, 0.5933], ["N", 0.1799, 0.7946, 0.9048], ["O", 0.9718, 0.4777, 0.6977], ["O", 0.0798, 0.261, 0.7169], ["O", 0.7529, 0.9404, 0.9612], ["B", 0.1234, 0.8744, 0.9349], ["O", 0.4852, 0.9547, 0.5008], ["N", 0.5449, 0.7509, 0.9446], ["O", 0.2976, 0.4714, 0.9456], ["O", 0.257, 0.4471, 0.7024], ["N", 0.5452, 0.5218, 0.8943], ["N", 0.5397, 0.9392, 0.8144], ["O", 0.5261, 0.4924, 0.5715], ["Ti", 0.6659, 0.8596, 0.9214], ["B", 0.8977, 0.8176, 0.6597], ["O", 0.7878, 0.8363, 0.6814], ["Ti", 0.7298, 0.2419, 0.634], ["Ti", 0.1645, 0.3655, 0.8416], ["O", 0.2973, 0.3642, 0.5565], ["O", 0.4913, 0.3386, 0.967], ["B", 0.0985, 0.4926, 0.605], ["O", 0.1837, 0.4993, 0.6353], ["B", 0.0304, 0.5057, 0.7915], ["O", 0.1598, 0.6709, 0.7259], ["N", 0.072, 0.0165, 0.4919], ["O", 0.5452, 0.2817, 0.7228], ["O", 0.5258, 0.6696, 0.8421], ["O", 0.1948, 0.2046, 0.485], ["O", 0.3217, 0.2199, 0.7227], ["Ti", 0.8476, 0.7637, 0.8554], ["N", 0.5169, 0.0016, 0.7376], ["O", 0.1345, 0.6291, 0.4546], ["N", 0.134, 0.0046, 0.8338], ["N", 0.1449, 0.6197, 0.9715], ["N", 0.74, 0.9211, 0.8614], ["N", 0.5435, 0.3167, 0.532], ["O", 0.8826, 0.3509, 0.9926], ["B", 0.6819, 0.6142, 0.487], ["N", 0.5378, 0.926, 0.8928], ["N", 0.3408, 0.4086, 0.4692], ["N", 0.3668, 0.666, 0.8954], ["O", 0.9007, 0.1837, 0.6542], ["B", 0.5754, 0.0192, 0.7788], ["N", 0.9569, 0.594, 0.7747], ["O", 0.3053, 0.9899, 0.5395], ["O", 0.4717, 0.6995, 0.6676], ["O", 0.3475, 0.8861, 0.853], ["O", 0.9321, 0.0289, 0.8684], ["Ti", 0.5453, 0.0668, 0.6229], ["O", 0.9294, 0.6368, 0.8838], ["Ti", 0.5691, 0.7326, 0.7837], ["O", 0.7173, 0.0765, 0.6176], ["O", 0.9394, 0.0134, 0.7124], ["N", 0.07, 0.2224, 0.954], ["B", 0.4735, 0.62, 0.878], ["O", 0.4905, 0.0193, 0.5727], ["O", 0.1494, 0.4913, 0.7799], ["B", 0.9666, 0.3368, 0.4806], ["B", 0.0872, 0.1465, 0.4899], ["B", 0.4051, 0.9446, 0.8213], ["B", 0.6068, 0.934, 0.855], ["O", 0.1324, 0.5136, 0.8766], ["B", 0.0068, 0.0401, 0.8343], ["Ti", 0.3954, 0.8291, 0.9111], ["O", 0.6258, 0.6088, 0.9968], ["Ti", 0.9202, 0.3221, 0.6919], ["Ti", 0.232, 0.4529, 0.5169], ["N", 0.3597, 0.3687, 0.6404], ["N", 0.1029, 0.5629, 0.567], ["Ti", 0.9335, 0.4862, 0.8724], ["O", 0.7596, 0.339, 0.6819], ["N", 0.5966, 0.517, 0.4964], ["O", 0.9588, 0.0871, 0.7987], ["N", 0.3341, 0.0099, 0.7921], ["O", 0.6542, 0.1095, 0.7824], ["O", 0.5537, 0.2628, 0.8907], ["Ti", 0.1831, 0.1486, 0.9189], ["O", 0.7724, 0.4649, 0.8567], ["N", 0.6353, 0.7944, 0.7356], ["O", 0.7006, 0.3701, 0.7688], ["N", 0.6952, 0.0933, 0.6972], ["O", 0.6379, 0.6897, 0.4562], ["Ti", 0.3408, 0.0491, 0.7316], ["O", 0.3728, 0.4656, 0.7782], ["O", 0.9673, 0.7228, 0.6681], ["O", 0.2594, 0.8293, 0.4771], ["O", 0.8741, 0.2367, 0.7402], ["Ti", 0.4274, 0.3505, 0.9167], ["B", 0.5913, 0.2396, 0.5002], ["Ti", 0.0024, 0.628, 0.7142], ["N", 0.0368, 0.4438, 0.4916], ["B", 0.1946, 0.6517, 0.5541], ["O", 0.4141, 0.1031, 0.6622], ["O", 0.0033, 0.4118, 0.6131], ["N", 0.1014, 0.2584, 0.8801], ["B", 0.2654, 0.4372, 0.6589], ["O", 0.6034, 0.5755, 0.7754], ["O", 0.6335, 0.1313, 0.9864], ["O", 0.5182, 0.1745, 0.4736]]}, "structure_after_r2scan": {"lattice_angstrom": [[11.229, 0.0, 0.0], [0.0, 11.229, 0.0], [0.0, 0.0, 31.852]], "sites_fractional": [["Ge", 0.9726, 0.958, 0.4476], ["Ge", 0.2684, 0.2784, 0.4389], ["Ge", 0.033, 0.5162, 0.4332], ["Ge", 0.2299, 0.7384, 0.4306], ["Ge", 0.4978, 0.0272, 0.4491], ["Ge", 0.7586, 0.2602, 0.4394], ["Ge", 0.4891, 0.4835, 0.4494], ["Ge", 0.7489, 0.7748, 0.4286], ["Ge", 0.3632, 0.1199, 0.3981], ["Ge", 0.3908, 0.6263, 0.3997], ["Ge", 0.8755, 0.1123, 0.4013], ["Ge", 0.8694, 0.621, 0.3951], ["Si", 0.1337, 0.376, 0.3907], ["Si", 0.1089, 0.8744, 0.3937], ["Si", 0.617, 0.3735, 0.3986], ["Si", 0.6202, 0.9054, 0.3953], ["Si", 0.2405, 0.996, 0.3531], ["Si", 0.2592, 0.5054, 0.3524], ["Si", 0.7525, 0.007, 0.3517], ["Si", 0.7433, 0.4936, 0.3536], ["Ge", 0.9994, 0.2458, 0.354], ["Ge", 0.9954, 0.7454, 0.3505], ["Ge", 0.4981, 0.2454, 0.354], ["Ge", 0.5053, 0.7595, 0.3542], ["Ge", 0.1264, 0.1236, 0.3085], ["Ge", 0.3736, 0.3764, 0.3085], ["Ge", 0.1264, 0.6236, 0.3085], ["Ge", 0.3736, 0.8764, 0.3085], ["Ge", 0.6264, 0.1236, 0.3085], ["Ge", 0.8736, 0.3764, 0.3085], ["Ge", 0.6264, 0.6236, 0.3085], ["Ge", 0.8736, 0.8764, 0.3085], ["Ge", 0.0014, 0.9986, 0.2634], ["Ge", 0.2486, 0.2514, 0.2634], ["Ge", 0.0014, 0.4986, 0.2634], ["Ge", 0.2486, 0.7514, 0.2634], ["Ge", 0.5014, 0.9986, 0.2634], ["Ge", 0.7486, 0.2514, 0.2634], ["Ge", 0.5014, 0.4986, 0.2634], ["Ge", 0.7486, 0.7514, 0.2634], ["Ge", 0.3736, 0.1236, 0.2194], ["Ge", 0.3736, 0.6236, 0.2194], ["Ge", 0.8736, 0.1236, 0.2194], ["Ge", 0.8736, 0.6236, 0.2194], ["Si", 0.1264, 0.3764, 0.2194], ["Si", 0.1264, 0.8764, 0.2194], ["Si", 0.6264, 0.3764, 0.2194], ["Si", 0.6264, 0.8764, 0.2194], ["Si", 0.2486, 0.9986, 0.1763], ["Si", 0.2486, 0.4986, 0.1763], ["Si", 0.7486, 0.9986, 0.1763], ["Si", 0.7486, 0.4986, 0.1763], ["Ge", 0.0014, 0.2514, 0.1763], ["Ge", 0.0014, 0.7514, 0.1763], ["Ge", 0.5014, 0.2514, 0.1763], ["Ge", 0.5014, 0.7514, 0.1763], ["Ge", 0.1264, 0.1236, 0.1322], ["Ge", 0.3736, 0.3764, 0.1322], ["Ge", 0.1264, 0.6236, 0.1322], ["Ge", 0.3736, 0.8764, 0.1322], ["Ge", 0.6264, 0.1236, 0.1322], ["Ge", 0.8736, 0.3764, 0.1322], ["Ge", 0.6264, 0.6236, 0.1322], ["Ge", 0.8736, 0.8764, 0.1322], ["Ge", 0.0051, 0.9926, 0.086], ["Ge", 0.2489, 0.2509, 0.0849], ["Ge", 0.0022, 0.5016, 0.086], ["Ge", 0.2548, 0.7457, 0.0875], ["Ge", 0.49, 0.0038, 0.0867], ["Ge", 0.7594, 0.2423, 0.0884], ["Ge", 0.4984, 0.499, 0.0876], ["Ge", 0.7508, 0.7542, 0.0866], ["Ge", 0.3587, 0.1166, 0.036], ["Ge", 0.3667, 0.6142, 0.0396], ["Ge", 0.8745, 0.11, 0.0405], ["Ge", 0.876, 0.6276, 0.0408], ["Si", 0.1319, 0.3829, 0.0412], ["Si", 0.1369, 0.8695, 0.0437], ["Si", 0.634, 0.3734, 0.0506], ["Si", 0.6209, 0.8835, 0.0464], ["Si", 0.2509, 0.967, 0.99], ["Si", 0.2282, 0.516, 0.9911], ["Si", 0.711, 0.0237, 0.001], ["Si", 0.7262, 0.5125, 0.0071], ["Ge", 0.9943, 0.2587, 0.0042], ["Ge", 0.0342, 0.7313, 0.9988], ["Ge", 0.5214, 0.2404, 0.0086], ["Ge", 0.51, 0.743, 0.004], ["B", 0.3862, 0.4322, 0.8161], ["B", 0.7254, 0.7817, 0.7164], ["Ti", 0.1876, 0.322, 0.738], ["O", 0.2498, 0.5934, 0.5325], ["B", 0.1817, 0.0342, 0.7991], ["N", 0.7995, 0.6464, 0.5019], ["N", 0.7472, 0.6945, 0.8102], ["O", 0.9766, 0.4283, 0.8203], ["O", 0.3013, 0.9092, 0.7044], ["B", 0.5715, 0.0195, 0.7012], ["O", 0.7836, 0.3178, 0.5944], ["O", 0.3056, 0.2268, 0.9212], ["Ti", 0.9501, 0.5681, 0.5242], ["O", 0.8989, 0.9102, 0.6342], ["B", 0.4839, 0.6057, 0.6805], ["O", 0.1965, 0.7244, 0.8085], ["N", 0.5376, 0.242, 0.6229], ["O", 0.1697, 0.7719, 0.5609], ["B", 0.7827, 0.0402, 0.8694], ["B", 0.8507, 0.4093, 0.9529], ["N", 0.1649, 0.9935, 0.9452], ["Ti", 0.4333, 0.3553, 0.5812], ["B", 0.561, 0.4426, 0.5317], ["O", 0.1366, 0.0591, 0.7586], ["O", 0.3532, 0.8776, 0.9712], ["Ti", 0.9749, 0.1164, 0.7465], ["O", 0.0044, 0.8417, 0.9583], ["O", 0.7069, 0.2327, 0.4913], ["Ti", 0.1764, 0.89, 0.5194], ["B", 0.8772, 0.7497, 0.4939], ["N", 0.9251, 0.3868, 0.9177], ["O", 0.9743, 0.8201, 0.8364], ["B", 0.4157, 0.9864, 0.5331], ["O", 0.8744, 0.365, 0.4537], ["O", 0.5202, 0.511, 0.6966], ["O", 0.1822, 0.2812, 0.7941], ["Ti", 0.8191, 0.03, 0.6636], ["O", 0.7125, 0.7151, 0.9006], ["Ti", 0.679, 0.2206, 0.7402], ["Ti", 0.1921, 0.6207, 0.9121], ["N", 0.8544, 0.8485, 0.4655], ["Ti", 0.2386, 0.6331, 0.7661], ["B", 0.8267, 0.6635, 0.7766], ["O", 0.3969, 0.734, 0.7554], ["O", 0.854, 0.4678, 0.553], ["Ti", 0.1353, 0.8391, 0.8467], ["O", 0.5384, 0.9417, 0.6684], ["Ti", 0.4459, 0.8373, 0.7072], ["O", 0.3185, 0.4085, 0.8504], ["N", 0.7524, 0.491, 0.9543], ["Ti", 0.5363, 0.429, 0.7531], ["O", 0.9865, 0.2191, 0.4899], ["O", 0.9879, 0.7339, 0.5113], ["Ti", 0.6195, 0.5287, 0.8357], ["B", 0.0171, 0.2988, 0.916], ["O", 0.5076, 0.4046, 0.8164], ["Ti", 0.633, 0.6024, 0.9326], ["O", 0.81, 0.7063, 0.7345], ["B", 0.6235, 0.2055, 0.8835], ["N", 0.7192, 0.1442, 0.8781], ["Ti", 0.4221, 0.256, 0.6698], ["B", 0.8703, 0.3998, 0.5869], ["N", 0.1544, 0.7994, 0.9045], ["O", 0.953, 0.4756, 0.699], ["O", 0.054, 0.254, 0.7158], ["O", 0.7394, 0.9451, 0.9595], ["B", 0.1014, 0.8792, 0.9356], ["O", 0.4721, 0.9499, 0.4969], ["N", 0.5335, 0.7511, 0.9465], ["O", 0.2844, 0.4735, 0.9452], ["O", 0.2348, 0.4378, 0.6999], ["N", 0.5255, 0.5261, 0.8937], ["N", 0.5155, 0.9478, 0.8151], ["O", 0.5138, 0.491, 0.5696], ["Ti", 0.6476, 0.8609, 0.9219], ["B", 0.8736, 0.8149, 0.6587], ["O", 0.762, 0.8338, 0.6793], ["Ti", 0.7076, 0.2366, 0.6336], ["Ti", 0.1468, 0.3752, 0.8396], ["O", 0.2882, 0.3594, 0.5529], ["O", 0.4783, 0.3387, 0.9666], ["B", 0.0642, 0.4929, 0.6055], ["O", 0.156, 0.4868, 0.6334], ["B", 0.01, 0.5139, 0.7912], ["O", 0.1382, 0.6702, 0.7248], ["N", 0.0715, 0.0162, 0.4898], ["O", 0.5197, 0.2866, 0.7213], ["O", 0.5063, 0.6741, 0.8419], ["O", 0.1948, 0.2043, 0.4826], ["O", 0.2976, 0.2109, 0.7191], ["Ti", 0.8262, 0.7705, 0.854], ["N", 0.4897, 0.0086, 0.738], ["O", 0.145, 0.6176, 0.4501], ["N", 0.1104, 0.0146, 0.8365], ["N", 0.1345, 0.6238, 0.9718], ["N", 0.7181, 0.9265, 0.8611], ["N", 0.5394, 0.317, 0.5305], ["O", 0.8718, 0.3586, 0.9919], ["B", 0.6787, 0.6177, 0.4877], ["N", 0.518, 0.9265, 0.8931], ["N", 0.3437, 0.4071, 0.4665], ["N", 0.3489, 0.6724, 0.8959], ["O", 0.8794, 0.1799, 0.6545], ["B", 0.5489, 0.0263, 0.779], ["N", 0.9372, 0.6028, 0.7744], ["O", 0.2947, 0.9855, 0.5374], ["O", 0.4462, 0.7042, 0.6666], ["O", 0.3254, 0.8921, 0.8545], ["O", 0.909, 0.0349, 0.8705], ["Ti", 0.5203, 0.0648, 0.6202], ["O", 0.9097, 0.6443, 0.8826], ["Ti", 0.547, 0.7357, 0.7834], ["O", 0.6957, 0.0703, 0.6193], ["O", 0.9112, 0.0089, 0.7138], ["N", 0.0554, 0.2292, 0.9519], ["B", 0.4541, 0.6249, 0.8779], ["O", 0.4815, 0.0202, 0.5678], ["O", 0.1289, 0.4988, 0.7801], ["B", 0.968, 0.3361, 0.4797], ["B", 0.0872, 0.1455, 0.4878], ["B", 0.3825, 0.9494, 0.8224], ["B", 0.5848, 0.9395, 0.8551], ["O", 0.1152, 0.522, 0.8758], ["B", 0.982, 0.0444, 0.8361], ["Ti", 0.3778, 0.8349, 0.9115], ["O", 0.6166, 0.6097, 0.9972], ["Ti", 0.8975, 0.3222, 0.6905], ["Ti", 0.2302, 0.4469, 0.5106], ["N", 0.3413, 0.3672, 0.6378], ["N", 0.0646, 0.5753, 0.5715], ["Ti", 0.9129, 0.4935, 0.8714], ["O", 0.7385, 0.3395, 0.6801], ["N", 0.5943, 0.519, 0.496], ["O", 0.9319, 0.0844, 0.7996], ["N", 0.3079, 0.0138, 0.794], ["O", 0.6287, 0.1164, 0.7823], ["O", 0.5287, 0.268, 0.8887], ["Ti", 0.1637, 0.1517, 0.9164], ["O", 0.7509, 0.4704, 0.8564], ["N", 0.6126, 0.7988, 0.735], ["O", 0.6778, 0.3775, 0.7662], ["N", 0.6721, 0.0948, 0.6982], ["O", 0.6361, 0.6911, 0.4559], ["Ti", 0.3113, 0.0467, 0.734], ["O", 0.3538, 0.4816, 0.7778], ["O", 0.9421, 0.7194, 0.6667], ["O", 0.2516, 0.8189, 0.4782], ["O", 0.8488, 0.2385, 0.7396], ["Ti", 0.4078, 0.3555, 0.9176], ["B", 0.5864, 0.2377, 0.4993], ["Ti", 0.9791, 0.6284, 0.7135], ["N", 0.043, 0.4408, 0.4889], ["B", 0.1643, 0.652, 0.5569], ["O", 0.3879, 0.1021, 0.6543], ["O", 0.9681, 0.4122, 0.6133], ["N", 0.0863, 0.2687, 0.8784], ["B", 0.242, 0.4301, 0.656], ["O", 0.5817, 0.5809, 0.7748], ["O", 0.6248, 0.1335, 0.987], ["O", 0.5124, 0.1722, 0.4733]]}, "definitions": "The barrier for holes is the channel's valence edge less the insulator's, and that for electrons is the insulator's conduction edge less the channel's. By our own rule, the glass's valence edge passes over one filled level for every 20 anions, which in oxides usually puts it 0.2 to 0.7 eV under the highest, and with nitrogen can put it further. Its conduction edge passes over up to as many empty levels that are spread over fewer than ten atoms.", "run_times": ["r²SCAN and HSE06 on the channel's crystal in our DFT code (8 atoms): 227 s on 16 vCPUs (AMD EPYC).", "melt, quench and vibrations of the glass with PET-MAD, 6 runs (121 atoms): 1,497 to 3,290 s each on 4 vCPUs (AMD EPYC, Intel Xeon).", "r²SCAN relaxation of the glass in our DFT code, 6 runs (121 atoms): 333 to 640 s each on 16 vCPUs (AMD EPYC, Intel Xeon).", "levels of the glass in our DFT code, once with HSE06 and twice with dielectric-dependent PBE0, 6 runs (121 atoms): 340 to 1,457 s each on 16 vCPUs (AMD EPYC, Intel Xeon).", "melt and quench of the insulator on the channel with PET-MAD, 10 runs (248 atoms): 728 to 1,962 s each on 16 vCPUs (AMD EPYC, Intel Xeon).", "r²SCAN relaxation of the stack in our DFT code, 10 runs (248 atoms): 238 to 634 s each on 16 vCPUs (AMD EPYC, Intel Xeon)."]}